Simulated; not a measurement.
{"formula": "NaAgV2O4F4", "space_group": "P2/c", "property": "Bader charges", "method": {"name": "r²SCAN, with Bader's analysis of the density", "program": "our DFT code", "known_error": "In our tests on over 100 crystals, our DFT code's and VASP's mean charges of an element differed by 0.01 e in the median, and by about 0.3 e at most, in perchlorates, where our DFT code's match a calculation with all the electrons."}, "notes": ["Sites are numbered by element in the order of the structure's list, and are given only where an element's atoms differ by 0.05 e or more.", "A Bader charge is not an oxidation state: in a salt it's usually smaller, and in an alloy it also counts how the atoms share the space.", "Our own script averages the atoms' charges, and gives any maximum of the density on a bond between two like atoms of a non-metal or metalloid to those atoms.", "The remaining notes are on the crystal's structure and ground state.", "r²SCAN puts Cu's and Ag's filled d levels too high, so such a compound's gap is typically 0.8 to 1.5 eV too narrow, and can close."], "structure": {"cell": {"a": 10.233, "b": 5.845, "c": 4.943, "beta": 88.66}, "sites": [["Na", "2e", 0, 0.1749, 0.25], ["Ag", "2f", 0.5, 0.1764, 0.25], ["V", "4g", 0.263, 0.3395, 0.7542], ["O", "4g", 0.3369, 0.4037, 0.063], ["O", "4g", 0.3609, 0.1503, 0.6248], ["F", "4g", 0.1319, 0.1496, 0.8796], ["F", "4g", 0.1411, 0.3945, 0.4647]], "relaxed_in": "r²SCAN", "starting_structure": "a measured one from the Crystallography Open Database"}, "values": {"mean_charges_e": {"Na": 0.91, "Ag": 0.89, "V": 2.37, "O": -0.91, "F": -0.72}, "charges_of_unlike_sites_e": {"O1": -1.0, "O2": -0.82}, "mean_basin_volumes_Å3": {"Na": 8.2, "Ag": 16.5, "V": 6.5, "O": 13.2, "F": 14.3}}, "ground_state": {"method": "r²SCAN", "program": "our DFT code", "energy_above_hull_meV_per_atom": 0, "magnetic_order": "none"}, "run_times": {"this_property": ["Our DFT code, r²SCAN single point with Bader charges (24 atoms, 140 k-points): 14 s on 16 vCPUs (AMD EPYC)."]}}